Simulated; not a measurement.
{"formula": "In4HfTe4", "space_group": "R-3", "property": "relaxed structure and formation energy", "method": {"name": "r²SCAN+rVV10", "program": "dft"}, "notes": ["A learned potential took the relaxation's first steps, and DFT finished it. No distortion of lower symmetry was looked for, except any that an order of spins or orbitals brings, so the crystal may be unstable against one.", "The values with spin–orbit coupling rest on a further run, with no atom moved. All the others leave it out.", "The hull is built from a list of measured and predicted phases of these elements, in the same method. Most of those were relaxed by a learned potential and then loosely by DFT, which in a few left the potential's cell as it was.", "In our tests the cohesive energies of 22 transition metals missed by 0.4 eV per atom on average, and a compound carries its elements' errors in proportion.", "A label such as In1 counts that element's sites, in the structure's order.", "The formation energy is relative to fcc In, hcp Hf and trigonal Te.", "Our list of phases has no other structure of this formula, so none was compared."], "caution": "Some of these results are doubtful; see the notes after them.", "structure": {"cell": {"a": 14.828, "c": 13.23}, "sites": [["In", "18f", 0.0455, 0.2708, 0.8794], ["In", "18f", 0.0625, 0.2538, 0.4054], ["Hf", "3a", 0, 0, 0], ["Hf", "6c", 0, 0, 0.2608], ["Te", "18f", 0.0387, 0.1753, 0.126], ["Te", "18f", 0.048, 0.189, 0.6377]], "relaxed_in": "r²SCAN+rVV10", "before_relaxation": {"source": "a guess, made by putting other elements into another crystal's structure, and relaxing or resizing it with learned potentials", "space_group": "R-3", "cell": {"a": 15.052, "c": 13.509}, "sites": [["In", "18f", 0.0452, 0.2598, 0.8695], ["In", "18f", 0.066, 0.2515, 0.4093], ["Hf", "3a", 0, 0, 0], ["Hf", "6c", 0, 0, 0.2602], ["Te", "18f", 0.0354, 0.1715, 0.1247], ["Te", "18f", 0.0491, 0.1858, 0.6381]]}}, "values": {"formation_energy_eV_per_atom": -0.445, "energy_above_hull_meV_per_atom": 77, "cohesive_energy_eV_per_atom": 3.48, "band_gap_eV": 0.3, "density_g_per_cm3": 6.81, "volume_Å3_per_atom": 31.1, "magnetic_order": "none", "formation_energy_with_spin_orbit_eV_per_atom": -0.437, "band_gap_with_spin_orbit_eV": 0.24, "dimensions_of_bonding": 3, "is_polar": false, "nearest_neighbours_Å": {"Hf–Te": 2.86, "In–Te": 3.09}, "neighbours": {"In1": "5 Te at 3.14 to 3.54 Å and 2 In at 3.34 and 3.35 Å [2 more Te at 3.84 to 3.88 Å]", "In2": "3 Te (1 at 3.09, 1 at 3.13 and 1 at 3.19 Å) and 2 In at 3.35 and 3.38 Å [InTe₃, with angles of 89 and 90°; 3 more Te at 3.82 to 3.92 Å]", "Hf1": "6 Te at 2.89 Å and 2 Hf at 3.45 Å [HfTe₆ octahedron]", "Hf2": "6 Te (3 at 2.86 and 3 at 2.96 Å) and 1 Hf at 3.45 Å [HfTe₆ octahedron, angles 85 to 100°]", "Te1": "2 Hf at 2.89 and 2.96 Å and 4 In at 3.14 to 3.54 Å", "Te2": "1 Hf at 2.86 Å and 4 In at 3.09 to 3.43 Å"}, "shortest_distances_of_other_pairs_Å": {"In–Hf": 3.9}, "lowest_mixture_of_other_formulas": [{"formula": "In4Te3", "space_group": "Pnnm", "share_of_atoms": 0.518, "formation_energy_eV_per_atom": -0.377, "structure_is_from": "the Materials Project"}, {"formula": "HfTe2", "space_group": "P-3m1", "share_of_atoms": 0.333, "formation_energy_eV_per_atom": -0.981, "structure_is_from": "the Materials Project"}, {"formula": "In", "share_of_atoms": 0.148}], "energy_above_that_mixture_meV_per_atom": 77}, "notes_on_the_results": {"notes": ["Through its 5 Te, In1 shares faces with 2 Hf, edges with 3 In, and corners with 9 In (In–Te–In 91 to 162°) and 3 Hf. Through its 3 Te, In2 shares edges with 2 In and 1 Hf, and corners with 5 In (In–Te–In 100 to 143°) and 1 Hf. Through its 6 Te, Hf1 shares faces with 6 In and 2 Hf, and corners with 6 In. Through its 6 Te, Hf2 shares faces with 3 In and 1 Hf, edges with 3 In, and corners with 9 In.", "No moments survive from a start with parallel spins.", "Whether the band gap is direct is left open, since the calculated cell is nearly 2 copies of a smaller one, whose bands it folds together.", "Spin–orbit coupling changes the gap by at most a third, and on average narrows the direct gaps by under a third of the least one, so the bands are taken not to be inverted by it. Its band edges weren't searched for again with spin–orbit coupling, so its gap with that may be too wide.", "In r²SCAN+rVV10, a gap as narrow as this crystal's is often half the real one, or less."], "on_the_method": {"known_error": "On compounds with a large volume per atom in our tests, it missed measured formation enthalpies by 0.06 eV per atom and volumes by 1.7% on average. Its competing phases and elements may have used any of our builds. Put on one zero, their energies agreed within 0.13 meV per atom in nine of ten, but about one magnetic run in fifty ended in another state."}}, "run_times": {"relaxation_and_ground_state": ["The learned potential PET-MAD, first guess at the structure, which DFT may not use (27 atoms): 11 s on 4 vCPUs (Intel Xeon).", "r²SCAN+rVV10 single point, 3 runs (27 atoms): from 12 s (4×4×4 k-mesh) to 22 s (3×3×3 k-mesh, spin-polarised) on 16 vCPUs, summing to 46 s.", "r²SCAN+rVV10 relaxation, 2 runs (27 atoms): 28 s (54 k-points, 2 steps) and 37 s (3×3×3 k-mesh, 10 steps) on 16 vCPUs (Intel Xeon).", "r²SCAN+rVV10 single point with band energies, 2 runs (27 atoms, 54 k-points): 19 s (bands at 33 k-points) and 37 s (bands at 10 k-points) on 16 vCPUs.", "r²SCAN+rVV10+SOC single point with band energies (27 atoms, 3×3×3 k-mesh, bands at 9 k-points): 37 s on 16 vCPUs (Intel Xeon).", "Together these used 55 vCPU-minutes."]}}